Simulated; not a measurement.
{"formula": "Na2ScReO6", "space_group": "R-3", "property": "spin–orbit splittings at the band edges", "method": {"name": "r²SCAN with spin–orbit coupling", "program": "dft", "known_error": "In our tests on 11 semiconductors with no atom heavier than tellurium, r²SCAN's split-off energies were typically 5% under the measured ones (in Carrier and Wei, arXiv:cond-mat/0403409), while its gaps are usually too narrow, and its spin splittings have had only one test against measurement (Sakano et al., arXiv:1205.3005)."}, "notes": ["The bands, and so the gap, were made self-consistent with spin–orbit coupling, with no atom moved.", "The crystal has an inversion, which with time reversal keeps every level twofold, so no band's spins are split.", "Coordinates of k are in the reciprocal axes of the conventional cell.", "The remaining notes are on the crystal's structure and ground state.", "The gap in r²SCAN is typically 20 to 30% too narrow, by our tests."], "structure": {"cell": {"a": 5.482, "c": 13.49}, "sites": [["Na", "6c", 0, 0, 0.2528], ["Sc", "3a", 0, 0, 0], ["Re", "3b", 0, 0, 0.5], ["O", "18f", 0.0208, 0.4421, 0.2463]], "relaxed_in": "r²SCAN", "starting_structure": "a calculated one from the Alexandria database"}, "values": {"r²SCAN_gap_without_the_coupling_eV": 1.98, "r²SCAN_gap_with_the_coupling_eV": 1.92, "valence_top_at": "near k = (0.18, −0.17, 0.14)", "conduction_bottom_at": "Γ", "valence_spin_splitting_meV": 0, "valence_spin_splitting_coefficient_α_eV_Å": 0, "conduction_spin_splitting_meV": 0, "conduction_spin_splitting_coefficient_α_eV_Å": 0}, "ground_state": {"method": "r²SCAN", "program": "dft", "energy_above_hull_meV_per_atom": 35, "magnetic_order": "none"}, "notes_on_the_results": {"notes": ["Without the coupling, neither edge is a threefold level that lies clear of the other bands, so no split-off energy is given."]}, "run_times": {"this_property": ["r²SCAN+SOC single point with band energies (10 atoms, 98 k-points, with a search for the band edges over many further k-points): 13 s on 16 vCPUs (Intel Xeon)."]}}